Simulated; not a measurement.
{"formula": "Sc5BS4", "space_group": "I4/m", "property": "relaxed structure and formation energy", "method": {"name": "r²SCAN", "program": "dft", "known_error": "On compounds other than oxides and halides in our tests, it missed measured formation enthalpies by 0.06 eV per atom and volumes by 1.6% on average. Its competing phases and elements may have used any of our builds. Put on one zero, their energies agreed within 0.13 meV per atom in nine of ten, but about one magnetic run in fifty ended in another state."}, "notes": ["A learned potential took the relaxation's first steps, and DFT finished it. No distortion of lower symmetry was looked for, except any that an order of spins or orbitals brings, so the crystal may be unstable against one.", "The hull is built from a list of measured and predicted phases of these elements, in the same method. Most of those were relaxed by a learned potential and then loosely by DFT, which in a few left the potential's cell as it was.", "In our tests the cohesive energies of 22 transition metals missed by 0.4 eV per atom on average, and a compound carries its elements' errors in proportion.", "The states at the Fermi level are averaged over about 0.1 eV.", "A label such as Sc1 counts that element's sites, in the structure's order.", "Our list of phases has no other structure of this formula, so none was compared."], "values": {"formation_energy_eV_per_atom": -1.869, "energy_above_hull_meV_per_atom": 14, "cohesive_energy_eV_per_atom": 5.68, "band_gap_eV": 0.0, "states_at_fermi_level_per_eV_per_atom": 0.31, "unenhanced_sommerfeld_coefficient_mJ_per_K2_per_mol_of_atoms": 0.72, "density_g_per_cm3": 3.5, "volume_Å3_per_atom": 17.28, "magnetic_order": "none", "dimensions_of_bonding": 3, "is_polar": false, "nearest_neighbours_Å": {"Sc–B": 2.37, "Sc–S": 2.59}, "neighbours": {"Sc1": "2 B at 2.58 Å, 4 S at 2.60 Å and 8 Sc at 3.50 Å [ScB₂S₄ octahedron]", "Sc2": "1 B at 2.37 Å, 5 S (3 at 2.59, 1 at 2.64 and 1 at 2.76 Å) and 6 Sc (2 at 3.36, 2 at 3.50 and 2 at 3.68 Å) [ScBS₅ octahedron, angles 84 to 96°]", "B": "6 Sc (4 at 2.37 and 2 at 2.58 Å)", "S": "6 Sc at 2.59 to 2.76 Å"}, "lowest_mixture_of_other_formulas": [{"formula": "Sc6BS5", "space_group": "C2/m", "share_of_atoms": 0.96, "formation_energy_eV_per_atom": -1.933, "structure_is_by_analogy": true}, {"formula": "ScB2", "space_group": "P6/mmm", "share_of_atoms": 0.03, "formation_energy_eV_per_atom": -0.903, "structure_is_from": "the Materials Project"}, {"formula": "Sc", "share_of_atoms": 0.01}], "energy_above_that_mixture_meV_per_atom": 14}, "structure": {"cell": {"a": 8.187, "c": 5.157}, "sites": [["Sc", "2a", 0, 0, 0], ["Sc", "8h", 0.2251, 0.4082, 0], ["B", "2b", 0, 0, 0.5], ["S", "8h", 0.0957, 0.6973, 0]], "relaxed_in": "r²SCAN", "before_relaxation": {"source": "a calculated one from the Alexandria database", "space_group": "I4/m", "cell": {"a": 8.2, "c": 5.161}, "sites": [["Sc", "2a", 0, 0, 0], ["Sc", "8h", 0.2249, 0.4081, 0], ["B", "2b", 0, 0, 0.5], ["S", "8h", 0.0953, 0.6974, 0]]}}, "notes_on_the_results": {"notes": ["Through its 4 S, Sc1 shares edges with 4 Sc, and corners with 12 Sc (Sc–S–Sc 85 to 173°). Through its 5 S, Sc2 shares edges with 8 Sc, and corners with 9 Sc (Sc–S–Sc 80 to 176°). That count leaves out B.", "The formation energy is relative to hcp Sc (ferromagnetic in r²SCAN, unlike the real metal; the moments lower that metal by about 40 meV per Sc atom), α-rhombohedral B and orthorhombic S₈.", "The relaxed crystal is itself among the listed phases, one from Alexandria.", "No lower state came from starting with parallel spins."]}, "run_times": {"relaxation_and_ground_state": ["The learned potential PET-MAD, first guess at the structure, which DFT may not use (10 atoms): 22 s on 4 vCPUs (AMD EPYC).", "r²SCAN single point, 5 runs (10 atoms): from 7 s (180 k-points, light settings) to 23 s (500 k-points) on 4 vCPUs (AMD EPYC), summing to 64 s.", "r²SCAN relaxation (10 atoms, 256 k-points, 5 steps): 10 s on 16 vCPUs (Intel Xeon).", "r²SCAN single point with band energies (10 atoms, 256 k-points, bands at 191 k-points): 10 s on 16 vCPUs (AMD EPYC).", "Together these used 11 vCPU-minutes."]}}